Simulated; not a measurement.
{"formula": "As2Po", "space_group": "P-3m1", "property": "band gap", "method": {"name": "HSE06, without phonons or spin–orbit coupling, but for the values that name the coupling", "program": "dft", "known_error": "In our tests HSE06 closed several narrow gaps, of up to 0.3 eV, and an optical one of 0.75 eV. A zero can also be false where the real crystal has a lower symmetry."}, "notes": ["The calculation keeps the crystal's symmetry, so it could miss a gap that needs orbitals or charges to order, or atoms to pair.", "The remaining notes are on the crystal's structure and ground state.", "Nearly all the compounds of Po from which the hull is built are copies of like elements' compounds, so a missing competing phase is likelier than usual."], "caution": "The crystal's structure or ground state is in some doubt; see the notes after the results.", "values": {"band_gap_eV": 0.0, "band_gap_with_spin_orbit_eV": 0.0}, "structure": {"cell": {"a": 4.001, "c": 16.811}, "sites": [["As", "2c", 0, 0, 0.3682], ["As", "2d", "1/3", "2/3", 0.1183], ["As", "2d", "1/3", "2/3", 0.4395], ["Po", "1a", 0, 0, 0], ["Po", "2d", "1/3", "2/3", 0.78]], "relaxed_in": "r²SCAN+rVV10", "starting_structure": "a guess, made by putting other elements into a structure that a learned potential had relaxed, and scaling its cell"}, "ground_state": {"method": "r²SCAN+rVV10", "program": "dft", "energy_above_hull_meV_per_atom": 111, "band_gap_eV": 0.0, "band_gap_with_spin_orbit_eV": 0.0, "magnetic_order": "none"}, "notes_on_the_results": {"notes": ["The valence and conduction bands overlap, by at least 0.42 eV.", "When HSE06 is made self-consistent with spin–orbit coupling, any gap is still under 0.05 eV.", "The remaining notes are on the crystal's structure and ground state.", "The crystal's relaxation moved far from the starting structure."]}, "run_times": {"this_property": ["HSE06 single point with band energies (9 atoms, 98 k-points, bands at 11 k-points): 2.4 min on 16 vCPUs (Intel Xeon).", "HSE06+SOC single point with band energies (9 atoms, 98 k-points, bands at 4 k-points): 12 min on 32 vCPUs (Intel Xeon).", "Together these used 7.2 vCPU-hours."]}}